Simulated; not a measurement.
{"formula": "K4CeY3Se8", "space_group": "R-3m", "property": "electric field gradients and quadrupole couplings", "method": {"name": "r²SCAN+rVV10", "program": "dft", "known_error": "In our tests on 74 crystals, none a known magnet or with a U, 83 quadrupole couplings lay typically 10% from the measured ones, but small ones can be far off, and in four salts with nearly degenerate d orbitals Fe's Mössbauer splittings were mostly 1.6 to 3 times too large."}, "notes": ["The gradients are for atoms at rest. Vzz is the tensor's principal value of largest size. A coupling is the size of eQVzz/h, for the isotope's tabulated quadrupole moment Q (Stone, IAEA, INDC(NDS)-0833, 2021). A site's number counts its element's sites in the structure's order.", "Spin–orbit coupling is left out, which can move the gradients at and beside Ce. In our tests it moved some heavy elements' by next to nothing, and Bi's in Bi₂Se₃ by over half.", "The gradients are those of the magnetic state, whose order, uneven filling of the orbitals or slight distortion can give a site a gradient or an asymmetry that the structure's symmetry forbids. Where it makes a site's atoms differ, the largest is given. An NQR line leaves out the hyperfine field of that order, which would split it.", "The remaining notes are on the crystal's structure and ground state.", "r²SCAN leaves the 4f electron of trivalent Ce at the Fermi level, which can make an insulator a metal. A partly filled 4f shell has several states in r²SCAN, and a calculation can end in one that is up to 0.1 eV per atom above the lowest.", "r²SCAN+rVV10 can choose the wrong magnetic order, or give one to a crystal that really has none."], "caution": "The crystal's structure or ground state is in some doubt; see the notes after the results.", "structure": {"cell": {"a": 8.452, "c": 22.67}, "sites": [["K", "3a", 0, 0, 0], ["K", "9e", 0.5, 0, 0], ["Ce", "3b", 0, 0, 0.5], ["Y", "9d", 0.5, 0, 0.5], ["Se", "6c", 0, 0, 0.2357], ["Se", "18h", 0.1625, 0.8375, 0.0967]], "relaxed_in": "r²SCAN+rVV10", "starting_structure": "a calculated one from the Alexandria database"}, "values": {"sites": {"K1": {"Vzz_1e21_V_per_m2": -1.52, "asymmetry": 0.0, "Vzz_axis": "along c", "isotope": "39K", "quadrupole_coupling_size_MHz": 2.22, "highest_NQR_line_MHz": 1.11}, "K2": {"Vzz_1e21_V_per_m2": -1.27, "asymmetry": 0.07, "Vzz_axis": "along c", "isotope": "39K", "quadrupole_coupling_size_MHz": 1.85, "highest_NQR_line_MHz": 0.926}, "Ce": {"Vzz_1e21_V_per_m2": null}, "Y": {"Vzz_1e21_V_per_m2": 1.35, "asymmetry": 0.33}, "Se1": {"Vzz_1e21_V_per_m2": -0.89, "asymmetry": 0.0}, "Se2": {"Vzz_1e21_V_per_m2": -3.05, "asymmetry": 0.21}}}, "ground_state": {"method": "r²SCAN+rVV10", "program": "dft", "energy_above_hull_meV_per_atom": 4, "magnetic_order": "ferromagnetic", "kind_of_order_is_decided_in_this_method": false}, "notes_on_the_results": {"notes": ["In 10²¹ V/m², Vzz comes out as +3.23 (asymmetry 0.00) at Ce. That isn't given as a value, since the f shell may be partly filled, and this calculation can't be relied on for which of its orbitals are filled.", "The remaining notes are on the crystal's structure and ground state.", "The magnetic order is undecided, since the lowest states are too close to rank with confidence. The spins lie 8.5 Å or more apart and hardly couple, so they would be paramagnetic at all but the lowest temperatures.", "Beside the open 4f shell of trivalent Ce, the gap in r²SCAN+rVV10 usually opens at the 4f levels, and one of this size was typically a third of HSE06's in our tests."]}, "run_times": {"this_property": ["r²SCAN+rVV10 single point with electric field gradients (16 atoms, 108 k-points, spin-polarised): 58 s on 16 vCPUs (Intel Xeon)."]}}